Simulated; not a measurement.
{"material": "amorphous Zr₇₄Ta₂₁La₅ oxide", "family": "amorphous high-κ oxides", "design": {"base": "Zr", "second": "Ta", "second_percent": 21, "third": "La", "third_percent": 5, "fourth": null, "fourth_percent": 0, "nitrogen": 0}, "nominal_atomic_percent": {"La": 1.62, "O": 67.53, "Ta": 6.82, "Zr": 24.03}, "method": "The learned potential PET-MAD-S 1.6 cooled 6 melts of about 99 atoms (starting temperature 3800 to 4300 K) at 84 to 94 K/ps, with its pressure corrected to DFT's, to 45% of their starting temperature, and then to 300 K in a few ps. r²SCAN+rVV10 then relaxed each glass's atoms and volume at 0 K. Springs kept the hot anions from pairing. So fast a quench leaves more disorder than a real glass has, and the composition may really crystallise or unmix. VASP then calculated the cells in r²SCAN+rVV10 at one k-point, without spin. A cell counts as relaxed if no force is over 0.15 eV/Å. A learned potential proposes how the ions follow a strain or a field, and directions in which it slides are pinned. That can leave one cell's modulus a fifth too high. The moduli are Voigt's averages, an upper bound. Neighbours are counted within 1.32 times the cation's usual distance to its three nearest anions, and their means are over the cations. The mean bond length averages each kind of bond's median. The formation energy is from the elements' crystals and molecules, whose runs had their own cutoff and k-meshes, with no correction. The electrons' responses are plain r²SCAN's. The spectrum is of independent electrons on a finer mesh, with the empty bands raised by HSE06's shift. Tauc's line is fitted where α is 30,000 to 200,000 per cm, and no gap is given where it ends well below the cells' lowest transitions. The index is at 633 nm, from ε∞ in a finite field, with that spectrum's dispersion.", "check_against_measurements": {"summary": "Against measurements on dense films and bulk glasses of oxides and oxynitrides, this method's mean error, and its root-mean-square error in a change, were: density 1% low and 5% (45 cases); Young's modulus 18% low and 21% (29 cases); index 1% high and 3% (34 cases); dielectric constant κ 3% low and 37% (76 cases); Tauc gap 13% low and 23% (31 cases, and 1 with no value). Over amorphous materials of all sorts, they were 1% high and 2% for 50 bond lengths, and 1% high and 13% for 53 coordination numbers. No formation energy or thermal conductivity was compared.", "properties": {"density": {"bar": "met", "least_change_taken_as_resolved": "12%"}, "Young's modulus": {"bar": "missed, with an error in a change of 21% (23% among films), against a bar of 11% and 64% for predicting no change", "least_change_taken_as_resolved": "26%"}, "refractive index": {"bar": "missed, with an error in a change of 4.1% among films, against a bar of 3.5% and 19% for predicting no change", "least_change_taken_as_resolved": "7%"}, "dielectric constant κ": {"bar": "missed, with an error in a change of 37% (45% among films), against a bar of 15% and 90% for predicting no change", "least_change_taken_as_resolved": "57%"}, "Tauc gap": {"bar": "missed, with an error in a change of 23%, against a bar of 9% and 39% for predicting no change", "least_change_taken_as_resolved": "26%"}, "mean bond length": {"bar": "missed, with an error in a change of 2.7% among films, against a bar of 2% and 22% for predicting no change", "least_change_taken_as_resolved": "4%"}, "mean coordination number": {"bar": "missed, with an error in a change of 13% (15% among films), against a bar of 10% and 69% for predicting no change", "least_change_taken_as_resolved": "17%"}}}, "known_limit": "In the comparison with measurements, five of nine films with much La or Zr had a calculated κ of 1.6 to 1.8 times the measured one, though two of LaLuO₃ had a third too little. So a rise in κ that comes from adding either may not be real.", "density_g_per_cm3": {"mean": 6.258, "standard_error": 0.06, "cells": 6}, "youngs_modulus_gpa": {"mean": 132.607, "standard_error": 6.055, "cells": 6}, "refractive_index": {"mean": 2.181, "standard_error": 0.012, "cells": 4}, "static_dielectric_constant": {"mean": 22.362, "standard_error": 0.708, "cells": 4}, "tauc_gap_ev": {"mean": 4.875, "standard_error": 0.041, "cells": 4}, "mean_coordination": {"mean": 6.606, "standard_error": 0.073, "cells": 6}, "mean_bond_length_angstrom": {"mean": 2.134, "standard_error": 0.005, "cells": 6}, "formation_energy_ev_per_atom": {"mean": -3.532, "standard_error": 0.008, "cells": 6}, "reuss_lower_bound_on_youngs_modulus_gpa": 120.104, "neighbours": {"La": {"O": {"number": 7.778, "median_distance_angstrom": 2.544}}, "O": {"La": {"number": 0.174, "median_distance_angstrom": 2.544}, "Ta": {"number": 0.604, "median_distance_angstrom": 1.976}, "Zr": {"number": 2.393, "median_distance_angstrom": 2.144}}, "Ta": {"O": {"number": 5.927, "median_distance_angstrom": 1.976}}, "Zr": {"O": {"number": 6.727, "median_distance_angstrom": 2.144}}}, "spectrum": {"note": "Near and below the gap it includes the defect states that so fast a quench leaves.", "photon_energy_ev": [3.9, 4.4, 4.9, 5.4, 5.9, 6.4, 6.9, 7.4, 7.9], "epsilon_2": [0.0, 0.003, 0.043, 0.505, 1.849, 3.757, 5.212, 5.877, 5.91]}, "notes_on_the_results": {"remarks": ["HSE06's highest filled and lowest empty levels at Γ, which may be a defect's, lie 4.42, 4.89, 4.85, 4.97 eV apart in the cells. It puts the six levels on each side of the gap 1.09 eV further apart, on average, than r²SCAN does.", "Tauc's line is fitted to the cells' mean r²SCAN spectrum of independent electrons, raised by that much, where α is 30,000 to 200,000 cm⁻¹. α first reaches 10,000 cm⁻¹ at 5.05 eV and 100,000 cm⁻¹ at 5.65 eV.", "The cells' own indices are 2.155, 2.210, 2.193, 2.168, and those cells' mean density is 6.191 g/cm³."]}, "run_times": ["melt and quench on the learned potential PET-MAD-S 1.6 (with VASP's single points, to correct its pressure), 6 runs (98 to 101 atoms): 7,234 to 8,376 s each on 4 vCPUs (AMD EPYC).", "r²SCAN+rVV10 relaxation in VASP, 6 runs (98 to 101 atoms): 321 to 787 s each on 16 vCPUs (AMD EPYC, Intel Xeon).", "r²SCAN response to a field in VASP, 4 runs (98 to 101 atoms): 1,695 to 3,286 s each on 16 vCPUs (AMD EPYC, Intel Xeon).", "r²SCAN+rVV10 force constants in VASP, 4 runs (98 to 101 atoms): 345 to 959 s each on 16 vCPUs (AMD EPYC, Intel Xeon).", "r²SCAN+rVV10 elastic constants in VASP, 6 runs (98 to 101 atoms): 629 to 1,714 s each on 16 vCPUs (AMD EPYC, Intel Xeon).", "HSE06 levels in VASP, 4 runs (98 to 101 atoms): 165 to 301 s each on 16 vCPUs (AMD EPYC, Intel Xeon).", "r²SCAN optical spectrum in VASP, 4 runs (98 to 101 atoms): 589 to 1,275 s each on 16 vCPUs (AMD EPYC)."]}